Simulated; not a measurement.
{"formula": "CaFeP4O12", "space_group": "C2/c", "property": "altermagnetism and spin splitting", "method": {"name": "r²SCAN+U (U = 2.5 eV on Fe)", "program": "dft", "known_error": "Its classing of a given order agreed with a second analysis for all 137 antiferromagnets in our tests, and r²SCAN overstated the largest splitting by 40% in the one metal that we set against photoemission (Yang et al., arXiv:2405.12575)."}, "notes": ["These values belong to the calculated collinear order, which may well not be the real one, and another order would have others.", "The splittings leave out spin–orbit coupling, and are between each band and the same band of the other spin at its k-point. Bands are paired in order of energy, which understates a splitting where they cross.", "A mean splitting is over a k-mesh with points where symmetry allows no splitting, which in our tests made it typically 5% too low, and can hide most of a small one.", "The remaining notes are on the crystal's structure and ground state.", "In our tests on oxides, the gap in r²SCAN with a U missed measured ones by 0.5 eV on average, and was about as often too wide as too narrow.", "r²SCAN+U can choose the wrong magnetic order, or give one to a crystal that really has none."], "caution": "Some of these results are doubtful; see the notes after them.", "values": {"is_altermagnet": true, "largest_spin_moment_within_a_sphere_μB": 3.47, "wave_type": "d", "mean_splitting_in_the_top_1_eV_of_filled_states_eV": 0.002, "mean_splitting_in_the_bottom_1_eV_of_empty_states_eV": 0.01, "largest_splitting_in_those_filled_states_eV": 0.005, "is_clearly_below_other_sorts_of_order": false, "best_other_order_less_best_altermagnet_meV_per_magnetic_atom": 0.0}, "structure": {"cell": {"a": 12.355, "b": 8.741, "c": 9.964, "beta": 119.43}, "sites": [["Ca", "4e", 0, 0.549, 0.25], ["Fe", "4c", 0.25, 0.25, 0], ["P", "8f", 0.0043, 0.2208, 0.472], ["P", "8f", 0.1912, 0.0021, 0.6982], ["O", "8f", 0.0402, 0.3595, 0.4198], ["O", "8f", 0.0522, 0.2392, 0.9252], ["O", "8f", 0.0871, 0.1198, 0.1756], ["O", "8f", 0.1233, 0.1119, 0.5523], ["O", "8f", 0.2098, 0.4214, 0.8209], ["O", "8f", 0.2294, 0.0854, 0.8438]], "relaxed_in": "r²SCAN+U (U = 2.5 eV on Fe)", "starting_structure": "a calculated one from the Materials Project"}, "ground_state": {"method": "r²SCAN+U", "program": "dft", "energy_above_hull_meV_per_atom": 0, "magnetic_order": "antiferromagnetic"}, "notes_on_the_results": {"notes": ["In the calculated order, spins are opposed in all of the Fe–Fe pairs at 5.72 Å and in all at 6.63 Å. The real crystal's pattern can be another.", "It is an altermagnet, of d-wave type. No translation or inversion takes one spin's atoms to the other's, but a twofold rotation does. So the two spins' bands are split, with a sign that changes across two surfaces through Γ. Of the orders that were searched, the best that isn't an altermagnet lies within 0.5 meV per Fe of it, which is too close to rank. That compares the best order of each sort on the structure and k-points of the search's rougher runs, and so leaves out what each gains by relaxing. An order that alternates from cell to cell is no altermagnet. For each of the 5 distinct ways to double the cell, the one that is most like this order was also run, with no atom moved from this order's own relaxed structure. The lowest of those, which alternates across the (001) planes, lies 1 meV per Fe higher. The energy that is given for the best other order counts the lowest of the doubled cells too."]}, "run_times": {"this_property": ["r²SCAN+U single point, 6 runs (spin-polarised): from 43 s (36 atoms, 4×4×4 k-mesh) to 87 s (72 atoms, 32 k-points) on 16 vCPUs (AMD EPYC), summing to 6.1 min."]}}